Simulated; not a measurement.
{"formula": "Cs2LiGaBi2", "space_group": "Ibam", "property": "relaxed structure and formation energy", "method": {"name": "r²SCAN+rVV10", "program": "our DFT code"}, "notes": ["A learned potential took the relaxation's first steps, and DFT finished it. No distortion of lower symmetry was looked for, except any that an order of spins or orbitals brings, so the crystal may be unstable against one.", "The hull is built from a list of measured and predicted phases of these elements, in the same method. Most of those were relaxed by a learned potential and then loosely by DFT, which in a few left the potential's cell as it was.", "Without spin–orbit coupling, which lowers free atoms of Tl, Pb, Bi and Po, the cohesive energy is too high.", "The formation energy is relative to bcc Cs, bcc Li, α-Ga and rhombohedral Bi.", "Our list of phases has no other structure of this formula, so none was compared.", "Without spin–orbit coupling, the gap in r²SCAN+rVV10 of a compound of Pb, Bi or Po can be far wider than the real one, as it is in PbTe and Bi₂Te₃.", "With spin–orbit coupling a gap in r²SCAN+rVV10 is usually too narrow, so it needn't be nearer the real one than the gap without."], "caution": "Some of these results are doubtful; see the notes after them.", "values": {"formation_energy_eV_per_atom": -0.526, "energy_above_hull_meV_per_atom": 0, "cohesive_energy_eV_per_atom": 2.41, "band_gap_eV": 0.55, "gap_is_direct": false, "least_direct_gap_eV": 0.64, "density_g_per_cm3": 5.81, "volume_Å3_per_atom": 36.25, "magnetic_order": "none", "formation_energy_with_spin_orbit_eV_per_atom": -0.516, "band_gap_with_spin_orbit_eV": 0.0, "states_at_fermi_level_with_spin_orbit_per_eV_per_atom": null, "dimensions_of_bonding": 3, "is_polar": false, "nearest_neighbours_Å": {"Ga–Bi": 2.83, "Li–Bi": 3.03, "Cs–Bi": 3.77}, "neighbours": {"Cs": "6 Bi at 3.77 to 4.42 Å, 2 Li at 3.80 Å, 2 Ga at 3.89 Å and 4 Cs at 4.51 Å", "Li": "4 Bi at 3.03 Å, 2 Li at 3.55 Å, 2 Ga at 3.56 Å and 4 Cs at 3.80 Å", "Ga": "4 Bi at 2.83 Å, 2 Ga at 3.55 Å, 2 Li at 3.56 Å and 4 Cs at 3.89 Å", "Bi": "2 Ga at 2.83 Å, 2 Li at 3.03 Å and 5 Cs at 3.77 to 4.18 Å [1 more Cs at 4.42 Å]"}, "lowest_mixture_of_other_formulas": [{"formula": "Cs2GaBi2", "space_group": "Pnma", "share_of_atoms": 0.603, "formation_energy_eV_per_atom": -0.487, "structure_is_by_analogy": true}, {"formula": "Li3Bi", "space_group": "Fm-3m", "share_of_atoms": 0.185, "formation_energy_eV_per_atom": -0.62, "structure_is_from": "the Materials Project"}, {"formula": "Cs6GaBi3", "space_group": "P2_1/m", "share_of_atoms": 0.154, "formation_energy_eV_per_atom": -0.56, "structure_is_by_analogy": true}, {"formula": "Li11Ga12", "space_group": "Pm", "share_of_atoms": 0.059, "formation_energy_eV_per_atom": -0.375, "structure_is_from": "our own calculations"}], "energy_above_that_mixture_meV_per_atom": -10}, "structure": {"cell": {"a": 7.124, "b": 17.186, "c": 7.106}, "sites": [["Cs", "8j", 0.2361, 0.1694, 0], ["Li", "4a", 0, 0, 0.25], ["Ga", "4b", 0.5, 0, 0.25], ["Bi", "8j", 0.226, 0.4129, 0]], "relaxed_in": "r²SCAN+rVV10", "before_relaxation": {"source": "a calculated one from the Alexandria database", "space_group": "Ibam", "cell": {"a": 7.235, "b": 17.74, "c": 7.24}, "sites": [["Cs", "8j", 0.2386, 0.1656, 0], ["Li", "4a", 0, 0, 0.25], ["Ga", "4b", 0.5, 0, 0.25], ["Bi", "8j", 0.2274, 0.4139, 0]]}}, "notes_on_the_results": {"notes": ["The values with spin–orbit coupling rest on a further run, with no atom moved. All the others leave it out. In our tests on six compounds, our DFT code and VASP differed by 0.01 eV per atom on average in the coupling's effect on the formation energy. Its states at the Fermi level have no value with spin–orbit coupling, since the mesh of k-points doesn't resolve so few.", "With a gap as narrow as this crystal's, r²SCAN+rVV10 can put the wrong valley lowest, as it does in Ge.", "The relaxed crystal is itself among the listed phases, one from Alexandria.", "No moments survive from a start with parallel spins.", "The band gap is indirect, from the zone-boundary point k = (0, 1, 0) to Γ. The least direct gap lies at Γ. Here k is in the reciprocal axes of the conventional cell.", "With spin–orbit coupling any gap is at most 0.03 eV."], "on_the_method": {"known_error": "On compounds with a large volume per atom in our tests, it missed measured formation enthalpies by 0.06 eV per atom and volumes by 1.7% on average. Its competing phases and elements may have used any of our builds. Put on one zero, their energies agreed within 0.13 meV per atom in nine of ten, but about one magnetic run in fifty ended in another state."}}, "run_times": {"relaxation_and_ground_state": ["The learned potential PET-MAD, first guess at the structure, which DFT may not use (12 atoms): 13 s on 4 vCPUs (AMD EPYC).", "Our DFT code, r²SCAN+rVV10 single point, 2 runs (12 atoms): 20 s (32 k-points) and 25 s (24 k-points, spin-polarised) on 4 vCPUs (Intel Xeon).", "Our DFT code, r²SCAN+rVV10 relaxation, 2 runs (12 atoms): 9 s (48 k-points, 6 steps) and 11 s (120 k-points, 2 steps) on 16 vCPUs.", "Our DFT code, r²SCAN+rVV10 single point with band energies, 3 runs (12 atoms, 72 k-points): from 5 s (bands at 23 k-points) to 10 s (bands at 15 k-points) on 16 vCPUs, summing to 22 s.", "Our DFT code, r²SCAN+rVV10+SOC single point with band energies (12 atoms, 32 k-points, bands at 11 k-points): 14 s on 16 vCPUs (Intel Xeon).", "Our DFT code, r²SCAN+rVV10+SOC single point with density of states (12 atoms, 48 k-points, 384-point k-mesh for the density of states): 3.2 min on 16 vCPUs (Intel Xeon).", "Together these used 69 vCPU-minutes."]}}